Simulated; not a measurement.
{"formula": "GaAl3O6", "space_group": "P-1", "property": "vacancy", "of": {"defect": "O vacancy", "site": ["O", "2i", 0.2577, 0.5078, 0.003], "charge": 0}, "method": {"name": "r²SCAN supercell, relaxed in a fixed cell", "program": "dft", "known_error": "In 25 pure metals the vacancy's energy was 0.3 eV from the measured one on average and up to 1.1 eV off, and O's in twelve oxides 0.8 eV and up to 1.9; no alloy or metallic compound was checked, and of magnetic compounds only two oxides, whose O vacancies were 0.3 and 0.9 eV too high."}, "notes": ["It is in a supercell of 120 atoms that repeats every 10.2 Å.", "In the compound the chemical potential of O is at most its element's, and wherever it is lower, the vacancy costs less by as much.", "Only the neutral defect was calculated, though in a crystal with a gap a charged one may cost less.", "An element's sites are numbered in the order in which the structure lists them.", "The remaining notes are on the crystal's structure and ground state.", "The gap in r²SCAN is typically 20 to 30% too narrow, by our tests."], "structure": {"cell": {"a": 5.67, "b": 5.864, "c": 6.13, "alpha": 76.17, "beta": 76.28, "gamma": 89.99}, "sites": [["Ga", "2i", 0.2041, 0.2051, 0.181], ["Al", "2i", 0.2035, 0.7043, 0.1822], ["Al", "2i", 0.3173, 0.0799, 0.6822], ["Al", "2i", 0.3179, 0.579, 0.6813], ["O", "2i", 0.1093, 0.3299, 0.6803], ["O", "2i", 0.1165, 0.8329, 0.6678], ["O", "2i", 0.2577, 0.5078, 0.003], ["O", "2i", 0.2586, 0.9907, 0.0034], ["O", "2i", 0.433, 0.6613, 0.3453], ["O", "2i", 0.4389, 0.1643, 0.3518]], "relaxed_in": "r²SCAN", "starting_structure": "an ordered model of a disordered alloy, made by putting other elements into a structure from the Materials Project or the Crystallography Open Database and relaxing it with the learned potential PET-OMat"}, "values": {"formation_energy_with_its_atom_put_in_its_element_eV": 5.44, "the_same_with_no_atom_moved_eV": 6.24, "element_as": "O₂ molecules", "change_of_net_moment_muB": 0.0}, "ground_state": {"method": "r²SCAN", "program": "dft", "energy_above_hull_meV_per_atom": 12, "magnetic_order": "none"}, "notes_on_the_results": {"notes": ["Of the sites that DFT relaxed, the cheapest is O3.", "Relaxing moves the nearest atoms: 2 Al by between 0.08 Å inwards and 0.15 Å outwards; 1 Ga by 0.32 Å inwards. The only distance that shortens by 0.4 Å or more, to under 3.6 Å, is Al–Ga, from 2.93 to 2.53 Å.", "The crystal's gap in r²SCAN is 4.65 eV, and the vacancy leaves 2.0 electrons in it, about 1.0 eV above the valence band.", "A learned potential (PET-OMat) gave DFT its first guesses, and found no other low minimum by pushing the atoms around this vacancy. From the undistorted crystal, DFT reached the same energy. Also relaxed: O2, 0.04 eV higher (its largest move is Ga's 0.38 Å and its highest filled level lies about 1.4 eV above the valence band); O4, 0.04 eV higher (its largest move is Ga's 0.31 Å and its highest filled level lies about 1.0 eV above the valence band); O6, 0.42 eV higher (its largest move is Ga's 0.37 Å and its highest filled level lies about 1.5 eV above the valence band); O5, 1.85 eV higher. A further site was relaxed only with that potential, which puts O1 higher, though it can misrank them."]}, "run_times": {"this_property": ["The learned potential PET-OMat, relaxations of a supercell with a vacancy (119 atoms, 6 defect positions): 3.8 min on 16 vCPUs (AMD EPYC).", "r²SCAN relaxation in a fixed cell, 12 runs (8 k-points): from 43 s (120 atoms, 5 steps) to 79 s (119 atoms, 11 steps) on 16 vCPUs (AMD EPYC), summing to 11 min.", "r²SCAN single point, 30 runs (119 atoms): from 23 s (8 k-points) to 76 s (8 k-points, spin-polarised) on 16 vCPUs (AMD EPYC), summing to 27 min.", "r²SCAN single point, 2 runs (20 atoms): 10 s (48 k-points) and 18 s (108 k-points) on 4 vCPUs (Intel Xeon 6975P-C).", "Together these used 11 vCPU-hours.", "Its runs, timed or not, include those on the perfect crystal, but not any shared ones behind its element's energy."]}}